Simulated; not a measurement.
{"material": "Cu(001) on Ca-ended CaSnO₃(010) (orthorhombic perovskite structure)", "family": "metal films on oxides and halides", "design": {"metal": "Cu(001)", "substrate": "CaSnO3(010):Ca"}, "interface": "Cu(001) on Ca-ended CaSnO₃(010) (orthorhombic perovskite structure)", "metal_structure": "fcc", "model": "A clean film on a clean face, at 0 K. It is strained to a common cell with at least six of its atoms to a layer, and never to a smaller one or a multiple of that, even where the two lattices match, so it usually meets the face at many different sites. The work of adhesion is the work to part them, or twice the metal's surface energy if that is less. The contact angle follows from it by the Young–Dupré equation.", "method": "r²SCAN+rVV10 with PAW at 450 eV, in the DFT code. The learned potential PET-MAD searched for the face's reconstruction and the film's placing, and DFT relaxed the lowest that it found, with the ceramic's lower half held and the film's outer layers rigid. There is no dipole correction. Each material's crystal and surface energy, and an insulator's band edges, were calculated once beforehand, and aren't among this design's timed runs.", "check_against_measurements": {"summary": "The work of adhesion was compared with published wetting, mostly read at second hand (Harding 1970, Ogino 1973, Li 1992, Gladkikh 2015, and others). Nearly all is of liquid drops, whose works were divided by 0.78, the median ratio of the liquids' measured tensions to the calculated surface energies. On 46 pairs, changes were 0.73 J/m² off, against 0.84 for predicting none, but changes of substrate alone were no better than predicting none, and Fe, Co and Ni on silica came out about 1 J/m² too low. So the least change is supported only for a change of metal. A single contact angle, fitted to all pairs, does better, at 0.60. Pairs that reacted in the laboratory were left out, though some are allowed here, such as Ti on MgO. The angle was not scored, and the height and the barrier are unchecked. Three pairs that were found later, on Y₂O₃ and BaTiO₃, were missed by 0.4 to 0.6 J/m², and leave those figures nearly as they are. Only 16 of the listed crystals were compared, so the rest are unchecked, as are films of Sb, Bi and compounds.", "properties": {"work of adhesion": {"bar": "missed, with an error in a change of 0.73 J/m² where at most 0.45 was allowed, and 73% of signs right where 80% were needed", "least_change_taken_as_resolved": "0.8 J/m²"}}, "failed": {"a work of adhesion's change between two substrates": "an error in a change of 0.68 J/m², against a bar of 0.45 and 0.60 for predicting no change"}}, "known_limit": "The work to part is the strained film's, while the metal's surface energy is the unstrained one. The contact angle, the cap on the work of adhesion and any interface energy therefore mix the two, and may be biased where the strain changes the film's area by over 5%, as it does in this cell. The size of that bias wasn't calculated.", "warnings": ["This face's ending names its highest atoms, or an ionic crystal's highest cation, which needn't make up its whole outer plane.", "A barrier below about 1 eV may be no barrier at all, since r²SCAN's Fermi level stops near its own conduction edge, which lies up to 0.8 eV below HSE06's."], "work_of_adhesion_J_per_m2": 1.04, "work_to_part_J_per_m2": 1.04, "work_to_part_before_sides_relax_J_per_m2": 1.51, "work_to_part_by_PET_MAD_J_per_m2": 0.84, "given_back_as_sides_relax_J_per_m2": {"film": 0.4, "ceramic": 0.07}, "contact_angle_degrees": 119, "metal_surface_energy_J_per_m2": 2.02, "ceramic_surface_energy_mean_of_both_faces_J_per_m2": 1.57, "first_layer_above_highest_ceramic_atom_angstrom": 2.21, "first_layer_to_nearest_ceramic_atom": {"Cu–Ca": {"least_angstrom": 2.77, "mean_angstrom": 2.98, "film_atoms": 9, "film_atoms_near_the_least": 8, "near_means_within_angstrom": 0.35}, "Cu–O": {"least_angstrom": 1.98, "mean_angstrom": 2.72, "film_atoms": 9, "film_atoms_near_the_least": 4, "near_means_within_angstrom": 0.35}, "Cu–Sn": {"least_angstrom": 3.9, "mean_angstrom": 4.51, "film_atoms": 9, "film_atoms_near_the_least": 4, "near_means_within_angstrom": 0.35}}, "in_the_top_angstrom_of_a_cell_of_the_bare_face": "2 O and 2 Ca", "area_angstrom2": 62.3, "film_principal_strains": [0.0616, 0.0293], "angle_as_laid_between_film_shortest_in_plane_bond_and_face_shortest_repeat_degrees": 45.9, "k_mesh": [3, 3, 1], "electron_barrier_with_HSE06_edges_eV": 0.53, "ceramic_HSE06_gap_on_its_mesh_eV": 4.28, "barrier_range_over_the_middle_atoms_eV": 0.41, "barrier_definition": "The bulk's HSE06 conduction edge, lined up on the electrostatic potential at the slab's middle atoms, less the slab's r²SCAN+rVV10 Fermi level. The range is the span of those atoms' line-ups. That span is between single sites of a thin, relaxed slab, and isn't the mean's error. In 173 test designs the innermost atoms alone moved the mean by at most about 0.25 eV.", "bulk_HSE06_and_r2SCAN_edges_seconds_on_16_CPUs": 194, "crystals": ["CaSnO₃ is indexed in Pnma, with a = 5.670 Å, b = 7.870 Å, c = 5.498 Å, as DFT relaxed it. It started from the Crystallography Open Database's entry 9015404, which PET-MAD relaxed first."], "structure_relaxed_by_PET_MAD": {"cell_angstrom": [[5.498, 5.67, 0.0], [-5.498, 5.67, 0.0], [0.0, 0.0, 32.646]], "elements": ["Ca", "Ca", "Ca", "Ca", "O", "O", "O", "O", "O", "O", "O", "O", "Sn", "Sn", "Sn", "Sn", "O", "O", "O", "O", "Ca", "Ca", "Ca", "Ca", "O", "O", "O", "O", "O", "O", "O", "O", "Sn", "Sn", "Sn", "Sn", "O", "O", "O", "O", "Ca", "Ca", "Ca", "Ca", "O", "O", "O", "O", "O", "O", "O", "O", "Sn", "Sn", "Sn", "Sn", "O", "O", "O", "O", "Ca", "Ca", "Ca", "Ca", "O", "O", "O", "O", "O", "O", "O", "O", "Sn", "Sn", "Sn", "Sn", "O", "O", "O", "O", "Cu", "Cu", "Cu", "Cu", "Cu", "Cu", "Cu", "Cu", "Cu", "Cu", "Cu", "Cu", "Cu", "Cu", "Cu", "Cu", "Cu", "Cu", "Cu", "Cu", "Cu", "Cu", "Cu", "Cu", "Cu", "Cu", "Cu", "Cu", "Cu", "Cu", "Cu", "Cu", "Cu", "Cu", "Cu", "Cu"], "positions_angstrom": [[-2.698, 5.346, 19.541], [2.82, 5.384, 19.542], [-0.089, 8.145, 19.59], [-0.018, 2.579, 19.488], [-2.207, 3.063, 19.733], [-2.371, 8.706, 19.782], [5.03, 5.965, 19.764], [-0.448, 5.786, 19.775], [1.654, 6.83, 18.208], [-3.812, 6.806, 18.145], [1.079, 9.651, 18.248], [1.079, 3.982, 18.091], [2.73, 8.51, 17.747], [2.735, 2.838, 17.74], [0.024, 11.345, 17.759], [0.013, 5.672, 17.734], [-1.709, 4.587, 17.356], [3.801, 4.586, 17.411], [-1.055, 1.74, 17.349], [-1.031, 7.432, 17.43], [2.828, 5.968, 15.731], [-2.702, 5.955, 15.712], [-0.053, 3.138, 15.722], [-0.071, 8.79, 15.724], [2.184, 8.29, 15.778], [2.218, 2.616, 15.766], [-4.954, 5.433, 15.781], [0.554, 5.483, 15.765], [-1.095, 1.671, 14.237], [-1.095, 7.342, 14.23], [-1.65, 4.504, 14.232], [3.843, 4.507, 14.236], [-5.506, 5.657, 13.772], [-0.004, 5.662, 13.767], [2.755, 8.493, 13.771], [2.756, 2.823, 13.766], [1.072, 9.617, 13.392], [1.072, 3.945, 13.394], [1.679, 6.784, 13.385], [-3.82, 6.777, 13.398], [-2.827, 5.364, 11.799], [2.671, 5.364, 11.799], [0.078, 8.199, 11.799], [0.078, 2.528, 11.799], [-2.176, 3.053, 11.799], [-2.176, 8.724, 11.799], [4.925, 5.888, 11.799], [-0.573, 5.888, 11.799], [1.653, 6.813, 10.271], [-3.844, 6.813, 10.271], [1.094, 9.648, 10.271], [1.094, 3.978, 10.271], [2.748, 8.496, 9.84], [-2.749, 8.496, 9.84], [-0.001, 11.331, 9.84], [-0.001, 5.661, 9.84], [-1.65, 4.507, 9.361], [3.848, 4.507, 9.361], [-1.101, 1.672, 9.36], [-1.101, 7.342, 9.36], [2.863, 5.959, 7.794], [-2.634, 5.959, 7.794], [-0.117, 3.124, 7.794], [-0.117, 8.794, 7.794], [2.163, 8.29, 7.878], [2.163, 2.62, 7.878], [-4.914, 5.455, 7.878], [0.584, 5.455, 7.878], [-1.174, 1.606, 6.255], [-1.174, 7.276, 6.255], [-1.578, 4.441, 6.255], [3.92, 4.441, 6.255], [-5.401, 5.699, 5.933], [0.097, 5.699, 5.933], [2.649, 8.534, 5.933], [2.649, 2.864, 5.933], [1.015, 9.614, 5.5], [1.015, 3.944, 5.5], [1.73, 6.779, 5.5], [-3.767, 6.779, 5.5], [-2.091, 14.188, 21.68], [0.047, 11.966, 21.67], [-3.614, 16.077, 22.244], [-3.617, 12.285, 22.185], [-1.793, 10.401, 22.243], [-5.418, 14.206, 22.373], [0.056, 16.351, 21.587], [2.201, 14.182, 21.594], [-1.79, 17.95, 22.17], [-1.622, 15.95, 23.582], [0.066, 14.178, 23.14], [1.746, 12.434, 23.559], [-3.494, 14.17, 23.74], [-1.65, 12.422, 23.59], [0.049, 10.498, 23.762], [-5.451, 12.206, 23.731], [-3.783, 10.27, 23.552], [-1.88, 8.493, 23.728], [-1.776, 14.184, 25.366], [0.056, 12.294, 25.366], [-3.609, 16.074, 25.366], [-3.609, 12.294, 25.366], [-1.776, 10.404, 25.366], [-5.441, 14.184, 25.366], [0.056, 16.074, 25.366], [1.889, 14.184, 25.366], [-1.776, 17.964, 25.366], [-1.776, 16.074, 27.146], [0.056, 14.184, 27.146], [1.889, 12.294, 27.146], [-3.609, 14.184, 27.146], [-1.776, 12.294, 27.146], [0.056, 10.404, 27.146], [-5.441, 12.294, 27.146], [-3.609, 10.404, 27.146], [-1.776, 8.514, 27.146]]}, "structure_relaxed_by_DFT": {"cell_angstrom": [[5.498, 5.67, 0.0], [-5.498, 5.67, 0.0], [0.0, 0.0, 32.646]], "elements": ["Ca", "Ca", "Ca", "Ca", "O", "O", "O", "O", "O", "O", "O", "O", "Sn", "Sn", "Sn", "Sn", "O", "O", "O", "O", "Ca", "Ca", "Ca", "Ca", "O", "O", "O", "O", "O", "O", "O", "O", "Sn", "Sn", "Sn", "Sn", "O", "O", "O", "O", "Ca", "Ca", "Ca", "Ca", "O", "O", "O", "O", "O", "O", "O", "O", "Sn", "Sn", "Sn", "Sn", "O", "O", "O", "O", "Ca", "Ca", "Ca", "Ca", "O", "O", "O", "O", "O", "O", "O", "O", "Sn", "Sn", "Sn", "Sn", "O", "O", "O", "O", "Cu", "Cu", "Cu", "Cu", "Cu", "Cu", "Cu", "Cu", "Cu", "Cu", "Cu", "Cu", "Cu", "Cu", "Cu", "Cu", "Cu", "Cu", "Cu", "Cu", "Cu", "Cu", "Cu", "Cu", "Cu", "Cu", "Cu", "Cu", "Cu", "Cu", "Cu", "Cu", "Cu", "Cu", "Cu", "Cu"], "positions_angstrom": [[-2.703, 5.327, 19.522], [2.826, 5.378, 19.53], [-0.1, 8.133, 19.577], [-0.005, 2.568, 19.475], [-2.181, 3.063, 19.668], [-2.374, 8.707, 19.722], [5.027, 5.973, 19.7], [-0.46, 5.779, 19.718], [1.668, 6.803, 18.157], [-3.794, 6.779, 18.087], [1.067, 9.625, 18.194], [1.06, 3.952, 18.033], [2.736, 8.498, 17.721], [2.737, 2.831, 17.713], [0.023, 11.338, 17.73], [0.009, 5.661, 17.711], [-1.698, 4.562, 17.291], [3.814, 4.564, 17.35], [-1.067, 1.713, 17.281], [-1.043, 7.409, 17.368], [2.833, 5.978, 15.733], [-2.69, 5.97, 15.715], [-0.062, 3.149, 15.722], [-0.077, 8.801, 15.729], [2.174, 8.284, 15.749], [2.207, 2.615, 15.738], [-4.939, 5.428, 15.751], [0.563, 5.478, 15.738], [-1.087, 1.686, 14.21], [-1.087, 7.358, 14.207], [-1.659, 4.521, 14.205], [3.836, 4.522, 14.212], [-5.501, 5.663, 13.769], [-0.001, 5.668, 13.764], [2.752, 8.5, 13.769], [2.754, 2.83, 13.763], [1.078, 9.631, 13.36], [1.077, 3.959, 13.364], [1.673, 6.798, 13.355], [-3.826, 6.792, 13.367], [-2.827, 5.364, 11.799], [2.671, 5.364, 11.799], [0.078, 8.199, 11.799], [0.078, 2.528, 11.799], [-2.176, 3.053, 11.799], [-2.176, 8.724, 11.799], [4.925, 5.888, 11.799], [-0.573, 5.888, 11.799], [1.653, 6.813, 10.271], [-3.844, 6.813, 10.271], [1.094, 9.648, 10.271], [1.094, 3.978, 10.271], [2.748, 8.496, 9.84], [-2.749, 8.496, 9.84], [-0.001, 11.331, 9.84], [-0.001, 5.661, 9.84], [-1.65, 4.507, 9.361], [3.848, 4.507, 9.361], [-1.101, 1.672, 9.36], [-1.101, 7.342, 9.36], [2.863, 5.959, 7.794], [-2.634, 5.959, 7.794], [-0.117, 3.124, 7.794], [-0.117, 8.794, 7.794], [2.163, 8.29, 7.878], [2.163, 2.62, 7.878], [-4.914, 5.455, 7.878], [0.584, 5.455, 7.878], [-1.174, 1.606, 6.255], [-1.174, 7.276, 6.255], [-1.578, 4.441, 6.255], [3.92, 4.441, 6.255], [-5.401, 5.699, 5.933], [0.097, 5.699, 5.933], [2.649, 8.534, 5.933], [2.649, 2.864, 5.933], [1.015, 9.614, 5.5], [1.015, 3.944, 5.5], [1.73, 6.779, 5.5], [-3.767, 6.779, 5.5], [-2.114, 14.191, 21.637], [0.034, 11.953, 21.634], [-3.619, 16.09, 22.192], [-3.616, 12.279, 22.132], [-1.806, 10.411, 22.206], [-5.42, 14.218, 22.306], [0.046, 16.352, 21.567], [2.198, 14.195, 21.578], [-1.812, 17.952, 22.126], [-1.639, 15.958, 23.52], [0.045, 14.185, 23.076], [1.733, 12.441, 23.497], [-3.515, 14.175, 23.675], [-1.66, 12.429, 23.525], [0.04, 10.489, 23.701], [-5.462, 12.227, 23.658], [-3.79, 10.274, 23.494], [-1.866, 8.498, 23.668], [-1.785, 14.189, 25.272], [0.047, 12.299, 25.272], [-3.618, 16.079, 25.272], [-3.618, 12.299, 25.272], [-1.785, 10.409, 25.272], [-5.45, 14.189, 25.272], [0.047, 16.079, 25.272], [1.88, 14.189, 25.272], [-1.785, 17.969, 25.272], [-1.785, 16.079, 27.053], [0.047, 14.189, 27.053], [1.88, 12.299, 27.053], [-3.618, 14.189, 27.053], [-1.785, 12.299, 27.053], [0.047, 10.409, 27.053], [-5.45, 12.299, 27.053], [-3.618, 10.409, 27.053], [-1.785, 8.519, 27.053]]}, "run_times": ["search of a film's placings with PET-MAD (116 atoms): 101 s on 16 vCPUs (AMD EPYC).", "r²SCAN+rVV10 relaxation of a slab, 5 runs (36 to 116 atoms): 98 to 360 s each on 16 vCPUs (AMD EPYC, Intel Xeon).", "r²SCAN+rVV10 levels of a slab (116 atoms): 85 s on 16 vCPUs (AMD EPYC)."]}